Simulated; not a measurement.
{"formula": "Mn3Pt", "space_group": "P6_3/mmc", "property": "magnetic ground state among collinear orders", "method": {"name": "r²SCAN", "program": "dft", "known_error": "On metals of V to Ni other than oxides and halides in our tests, it told rightly whether a magnet has a net moment or is an antiferromagnet in 82 of 96, made strong magnets' net moments 14% too large on average, and gave moments to 13 of 22 that have no magnetic order. Its competing phases and elements may have used any of our builds. Put on one zero, their energies agreed within 0.13 meV per atom in nine of ten, but about one magnetic run in fifty ended in another state."}, "notes": ["The moments are spins alone, and a site's is that within a sphere whose radius is about 0.4 of its atom's shortest bond.", "The values with spin–orbit coupling rest on a further run, with no atom moved and the spins started along c. All the others leave it out.", "Moments that are too large can reverse the polarisation's sign, as they do in iron.", "In our tests r²SCAN made most magnetic metals' net moments too large, a few by over half. A weak moment can be several times too large, and even a large one may not be real.", "r²SCAN's large moments on Mn made several metals' volumes over 5% too large in our tests."], "caution": "Some of these results are doubtful; see the notes after them.", "structure": {"cell": {"a": 5.465, "c": 4.5}, "sites": [["Mn", "6h", 0.831, 0.662, 0.25], ["Pt", "2c", "1/3", "2/3", 0.25]], "relaxed_in": "r²SCAN", "starting_structure": "a calculated one from the Materials Project"}, "values": {"magnetic_order": "ferrimagnetic", "kind_of_order_is_decided_in_this_method": true, "net_moment_μB_per_formula_unit": 3.66, "magnetisation_T": 0.73, "site_moments_μB": {"Mn": [3.79, -3.95], "Pt": 0.08}, "spin_polarisation_at_fermi_level_percent": -22, "with_spin_orbit": {"sizes_of_spin_moments_μB": {"Mn": {"from": 3.79, "to": 3.94}}, "net_spin_moment_μB_per_formula_unit": 3.67}, "without_it_on_the_same_k_points": {"sizes_of_spin_moments_μB": {"Mn": {"from": 3.79, "to": 3.95}}, "net_spin_moment_μB_per_formula_unit": 3.67}, "list_of_orders": [{"order": "the ground state's order (spins opposed in 2/3 of the Mn–Mn pairs at 2.73 Å, 2/3 at 2.79 Å and none at 3.91 Å)", "energy_meV_per_magnetic_atom": -191}, {"order": "spins opposed in 2/3 of the Mn–Mn pairs at 2.73 Å, all at 2.79 Å and 1/3 at 3.91 Å", "energy_meV_per_magnetic_atom": -164}, {"order": "spins opposed in 2/3 of the Mn–Mn pairs at 2.73 Å, 2/3 at 2.79 Å and 1/3 at 3.91 Å", "energy_meV_per_magnetic_atom": -150}, {"order": "spins opposed in none of the Mn–Mn pairs at 2.73 Å, 2/3 at 2.79 Å and 2/3 at 3.91 Å", "energy_meV_per_magnetic_atom": -145}, {"order": "parallel spins", "energy_meV_per_magnetic_atom": 0}]}, "ground_state": {"method": "r²SCAN", "program": "dft", "energy_above_hull_meV_per_atom": 24}, "notes_on_the_results": {"notes": ["By their coarse meshes of k-points, the list's energies can be several meV off.", "The polarisation is averaged over about 0.1 eV, and is negative since it favours the minority spin.", "The crystal lies 24 meV per atom above another structure of this formula, one built by analogy with a form of Ni₃Pt, in space group I4/mmm.", "Another structure of this formula, one from the Materials Project in space group P-4m2, lies 12 meV per atom below the crystal.", "Spins are opposed in 2/3 of the Mn–Mn pairs at 2.69 Å and in 2/3 at 2.76 Å.", "This is the lowest state found from 19 collinear starts. The list's distances and energies, per Mn, are from rougher runs with fewer k-points, on the structure relaxed from parallel spins. With the two compared states relaxed and with the full k-points, this state lies 209 meV per Mn below parallel spins. The list leaves out further states, from −122 up.", "By our own fit to the orders' energies, the couplings compete. So a non-collinear order, which this search leaves out, is likely to be lower.", "In its magnetic order, a distortion shifts atoms by up to 0.03 Å, which is averaged out in the structure that is given."]}}